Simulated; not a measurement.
{"series": "elimination from an adsorbed fragment, as the site changes (reaction: SiH₃* + H* → SiH₂* + H₂(g); crystal: 4H-SiC; face: (000-1) with bilayer steps; cover of the other sites: H)", "what_changes": "the site", "about": "These values are gathered from the members' own records, and the series may have further members that aren't given here. A pair of members is compared in the methods that have both. The methods disagree on it if two put it in opposite orders, each by more than any stated margin, and it's otherwise too close to tell if one is within that margin. Signs are counted likewise. A percentage is null where the mean size is within the margin. Agreement between methods doesn't show that they're right.", "quantities": [{"quantity": "the barrier from the lowest earlier minimum on the surface to the saddle, in eV", "methods_and_checks": ["Plane-wave PAW DFT on slabs in the DFT code, with no zero-point terms. A learned potential proposed the structures, r²SCAN+rVV10 converged them, and any other method is a single point on those. This sort of step hasn't been checked against measurements. Where 17 of our saddles' energies from the gas were set against experiments, mostly for small molecules on silicon and metals, r²SCAN+rVV10 was off by 0.38 eV on average (70% of their mean size), and too low in 16. On the same structures the error was 0.30 eV (55%) in rev-vdW-DF2, 0.28 eV (51%) in RPBE. RPBE has no dispersion term, so can put a state that dispersion binds, as it does a large adsorbed molecule, far too high. The methods' agreement is therefore also counted without it. A value “on a cluster” is a hybrid's on the slab, corrected to the named method on a cluster that is cut from it, and so isn't independent of that hybrid's."], "members": [{"member": "at an atom of a step's edge and a top atom bonded to it (Si–SiH₃ and C–H)", "r²SCAN+rVV10": 3.75, "CCSD(T) on a cluster": 4.11, "HSE06-D3(BJ)": 3.83, "rev-vdW-DF2": 3.66, "RPBE": 3.62, "ωB97M-V": 4.07}, {"member": "at an atom of a step's edge and the lower terrace's nearest (Si–SiH₃ and C–H)", "r²SCAN+rVV10": 3.1, "CCSD(T) on a cluster": 3.34, "HSE06-D3(BJ)": 3.08, "rev-vdW-DF2": 2.97, "RPBE": 3.11, "ωB97M-V": 3.35}, {"member": "at two neighbouring atoms of a step's edge (Si–SiH₃ and Si–H)", "r²SCAN+rVV10": 3.23, "HSE06-D3(BJ)": 3.18, "rev-vdW-DF2": 2.99, "RPBE": 2.99, "ωB97M-V on a cluster": 3.31}], "agreement": {"margin": 0.03, "all methods but CCSD(T) on a cluster and RPBE and ωB97M-V on a cluster": {"on_each_member's_sign": {"agree": 3, "disagree": 0}, "on_each_pair's_order": {"agree": 2, "disagree": 0, "too_close_to_tell": 1}}, "all methods": {"on_each_member's_sign": {"agree": 3, "disagree": 0}, "on_each_pair's_order": {"agree": 2, "disagree": 1}}, "HSE06-D3(BJ) against r²SCAN+rVV10": {"on_each_member's_sign": {"agree": 3, "disagree": 0}, "on_each_pair's_order": {"agree": 3, "disagree": 0}, "mean_difference": 0.00333, "mean_absolute_difference_as_percent_of_the_mean_size": 1.5, "mean_absolute_difference_in_changes_between_members_as_percent_of_their_mean_size": 20.0}, "rev-vdW-DF2 against r²SCAN+rVV10": {"on_each_member's_sign": {"agree": 3, "disagree": 0}, "on_each_pair's_order": {"agree": 2, "disagree": 0, "too_close_to_tell": 1}, "mean_difference": -0.153, "mean_absolute_difference_as_percent_of_the_mean_size": 4.6, "mean_absolute_difference_in_changes_between_members_as_percent_of_their_mean_size": 23.1}, "ωB97M-V against r²SCAN+rVV10": {"on_each_member's_sign": {"agree": 2, "disagree": 0}, "on_each_pair's_order": {"agree": 1, "disagree": 0}, "mean_difference": 0.285, "mean_absolute_difference_as_percent_of_the_mean_size": 8.3, "mean_absolute_difference_in_changes_between_members_as_percent_of_their_mean_size": 10.8}, "RPBE against r²SCAN+rVV10": {"on_each_member's_sign": {"agree": 3, "disagree": 0}, "on_each_pair's_order": {"agree": 2, "disagree": 1}, "mean_difference": -0.12, "mean_absolute_difference_as_percent_of_the_mean_size": 3.8, "mean_absolute_difference_in_changes_between_members_as_percent_of_their_mean_size": 38.5}, "CCSD(T) on a cluster against r²SCAN+rVV10": {"on_each_member's_sign": {"agree": 2, "disagree": 0}, "on_each_pair's_order": {"agree": 1, "disagree": 0}, "mean_difference": 0.3, "mean_absolute_difference_as_percent_of_the_mean_size": 8.8, "mean_absolute_difference_in_changes_between_members_as_percent_of_their_mean_size": 18.5}}}, {"quantity": "the largest rise on the whole way from the reactants to the products, any desorption included, in eV", "methods_and_checks": ["Plane-wave PAW DFT on slabs in the DFT code, with no zero-point terms. A learned potential proposed the structures, r²SCAN+rVV10 converged them, and any other method is a single point on those. This sort of step hasn't been checked against measurements. Where 17 of our saddles' energies from the gas were set against experiments, mostly for small molecules on silicon and metals, r²SCAN+rVV10 was off by 0.38 eV on average (70% of their mean size), and too low in 16. On the same structures the error was 0.30 eV (55%) in rev-vdW-DF2, 0.28 eV (51%) in RPBE. RPBE has no dispersion term, so can put a state that dispersion binds, as it does a large adsorbed molecule, far too high. The methods' agreement is therefore also counted without it. A value “on a cluster” is a hybrid's on the slab, corrected to the named method on a cluster that is cut from it, and so isn't independent of that hybrid's."], "members": [{"member": "at an atom of a step's edge and a top atom bonded to it (Si–SiH₃ and C–H)", "r²SCAN+rVV10": 3.75, "CCSD(T) on a cluster": 4.11, "HSE06-D3(BJ)": 3.83, "rev-vdW-DF2": 3.66, "RPBE": 3.62, "ωB97M-V": 4.07}, {"member": "at an atom of a step's edge and the lower terrace's nearest (Si–SiH₃ and C–H)", "r²SCAN+rVV10": 3.1, "CCSD(T) on a cluster": 3.34, "HSE06-D3(BJ)": 3.08, "rev-vdW-DF2": 2.97, "RPBE": 3.11, "ωB97M-V": 3.35}, {"member": "at two neighbouring atoms of a step's edge (Si–SiH₃ and Si–H)", "r²SCAN+rVV10": 3.23, "HSE06-D3(BJ)": 3.18, "rev-vdW-DF2": 2.99, "RPBE": 2.99, "ωB97M-V on a cluster": 3.31}], "agreement": {"margin": 0.03, "all methods but CCSD(T) on a cluster and RPBE and ωB97M-V on a cluster": {"on_each_member's_sign": {"agree": 3, "disagree": 0}, "on_each_pair's_order": {"agree": 2, "disagree": 0, "too_close_to_tell": 1}}, "all methods": {"on_each_member's_sign": {"agree": 3, "disagree": 0}, "on_each_pair's_order": {"agree": 2, "disagree": 1}}, "HSE06-D3(BJ) against r²SCAN+rVV10": {"on_each_member's_sign": {"agree": 3, "disagree": 0}, "on_each_pair's_order": {"agree": 3, "disagree": 0}, "mean_difference": 0.00333, "mean_absolute_difference_as_percent_of_the_mean_size": 1.5, "mean_absolute_difference_in_changes_between_members_as_percent_of_their_mean_size": 20.0}, "rev-vdW-DF2 against r²SCAN+rVV10": {"on_each_member's_sign": {"agree": 3, "disagree": 0}, "on_each_pair's_order": {"agree": 2, "disagree": 0, "too_close_to_tell": 1}, "mean_difference": -0.153, "mean_absolute_difference_as_percent_of_the_mean_size": 4.6, "mean_absolute_difference_in_changes_between_members_as_percent_of_their_mean_size": 23.1}, "ωB97M-V against r²SCAN+rVV10": {"on_each_member's_sign": {"agree": 2, "disagree": 0}, "on_each_pair's_order": {"agree": 1, "disagree": 0}, "mean_difference": 0.285, "mean_absolute_difference_as_percent_of_the_mean_size": 8.3, "mean_absolute_difference_in_changes_between_members_as_percent_of_their_mean_size": 10.8}, "RPBE against r²SCAN+rVV10": {"on_each_member's_sign": {"agree": 3, "disagree": 0}, "on_each_pair's_order": {"agree": 2, "disagree": 1}, "mean_difference": -0.12, "mean_absolute_difference_as_percent_of_the_mean_size": 3.8, "mean_absolute_difference_in_changes_between_members_as_percent_of_their_mean_size": 38.5}, "CCSD(T) on a cluster against r²SCAN+rVV10": {"on_each_member's_sign": {"agree": 2, "disagree": 0}, "on_each_pair's_order": {"agree": 1, "disagree": 0}, "mean_difference": 0.3, "mean_absolute_difference_as_percent_of_the_mean_size": 8.8, "mean_absolute_difference_in_changes_between_members_as_percent_of_their_mean_size": 18.5}}}, {"quantity": "the reaction energy, in eV", "methods_and_checks": ["Plane-wave PAW DFT on slabs in the DFT code, with no zero-point terms. A learned potential proposed the structures, r²SCAN+rVV10 converged them, and any other method is a single point on those. This sort of step hasn't been checked against measurements. Where 17 of our saddles' energies from the gas were set against experiments, mostly for small molecules on silicon and metals, r²SCAN+rVV10 was off by 0.38 eV on average (70% of their mean size), and too low in 16. On the same structures the error was 0.30 eV (55%) in rev-vdW-DF2, 0.28 eV (51%) in RPBE. RPBE has no dispersion term, so can put a state that dispersion binds, as it does a large adsorbed molecule, far too high. The methods' agreement is therefore also counted without it. A value “on a cluster” is a hybrid's on the slab, corrected to the named method on a cluster that is cut from it, and so isn't independent of that hybrid's."], "members": [{"member": "at an atom of a step's edge and a top atom bonded to it (Si–SiH₃ and C–H)", "r²SCAN+rVV10": 2.08, "CCSD(T) on a cluster": 2.18, "HSE06-D3(BJ)": 2.18, "rev-vdW-DF2": 1.99, "RPBE": 1.8, "ωB97M-V": 2.18}, {"member": "at an atom of a step's edge and the lower terrace's nearest (Si–SiH₃ and C–H)", "r²SCAN+rVV10": 0.86, "CCSD(T) on a cluster": 0.86, "HSE06-D3(BJ)": 0.83, "rev-vdW-DF2": 0.75, "RPBE": 0.73, "ωB97M-V": 0.88}, {"member": "at two neighbouring atoms of a step's edge (Si–SiH₃ and Si–H)", "r²SCAN+rVV10": 1.49, "HSE06-D3(BJ)": 1.51, "rev-vdW-DF2": 1.36, "RPBE": 1.15, "ωB97M-V on a cluster": 1.64}], "agreement": {"margin": 0.03, "all methods but CCSD(T) on a cluster and RPBE and ωB97M-V on a cluster": {"on_each_member's_sign": {"agree": 3, "disagree": 0}, "on_each_pair's_order": {"agree": 3, "disagree": 0}}, "all methods": {"on_each_member's_sign": {"agree": 3, "disagree": 0}, "on_each_pair's_order": {"agree": 3, "disagree": 0}}, "HSE06-D3(BJ) against r²SCAN+rVV10": {"on_each_member's_sign": {"agree": 3, "disagree": 0}, "on_each_pair's_order": {"agree": 3, "disagree": 0}, "mean_difference": 0.03, "mean_absolute_difference_as_percent_of_the_mean_size": 3.4, "mean_absolute_difference_in_changes_between_members_as_percent_of_their_mean_size": 10.7}, "rev-vdW-DF2 against r²SCAN+rVV10": {"on_each_member's_sign": {"agree": 3, "disagree": 0}, "on_each_pair's_order": {"agree": 3, "disagree": 0}, "mean_difference": -0.11, "mean_absolute_difference_as_percent_of_the_mean_size": 7.4, "mean_absolute_difference_in_changes_between_members_as_percent_of_their_mean_size": 3.3}, "ωB97M-V against r²SCAN+rVV10": {"on_each_member's_sign": {"agree": 2, "disagree": 0}, "on_each_pair's_order": {"agree": 1, "disagree": 0}, "mean_difference": 0.06, "mean_absolute_difference_as_percent_of_the_mean_size": 4.1, "mean_absolute_difference_in_changes_between_members_as_percent_of_their_mean_size": 6.6}, "RPBE against r²SCAN+rVV10": {"on_each_member's_sign": {"agree": 3, "disagree": 0}, "on_each_pair's_order": {"agree": 3, "disagree": 0}, "mean_difference": -0.25, "mean_absolute_difference_as_percent_of_the_mean_size": 16.9, "mean_absolute_difference_in_changes_between_members_as_percent_of_their_mean_size": 17.2}, "CCSD(T) on a cluster against r²SCAN+rVV10": {"on_each_member's_sign": {"agree": 2, "disagree": 0}, "on_each_pair's_order": {"agree": 1, "disagree": 0}, "mean_difference": 0.05, "mean_absolute_difference_as_percent_of_the_mean_size": 3.4, "mean_absolute_difference_in_changes_between_members_as_percent_of_their_mean_size": 8.2}}}]}